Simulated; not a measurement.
{"defect": "P in place of Si", "place": "1.4 Å into the 4H-SiC from interface 2, the C face, (000-1), of 4H-SiC under SiO₂", "stack": "SiO₂ on the polar faces of 4H-SiC", "series": ["an impurity on one Si site of 4H-SiC (at atom Si28) in a stack of SiO₂ on the polar faces of 4H-SiC, by its element"], "model": "The clean cell has 282 atoms and is 11.1 × 11.1 Å in the plane. It repeats 15 Å of 4H-SiC and 11 Å of amorphous SiO₂, with no vacuum. In the plane the 4H-SiC has r²SCAN's lattice constant (a = 3.078 Å). The film is one small, fully bonded network of about 2.2 g/cm³, which stands in for the glass. Interface 1 has 11 Si–O bonds to the film, with one C adatom on three Si. Interface 2 has eight C–Si and three C–O bonds to the film. The cell is one of 48 networks that were annealed by switching bonds under a model of springs, with eight H atoms on chosen sorts of site. The learned potential PET-MAD relaxed the lowest, and r²SCAN chose among eight for a low energy, a clean gap, a small field in the channel and a usual density. The cell was aged until 47 anneals and pushes with PET-MAD proposed nothing that r²SCAN put 0.01 eV lower. r²SCAN then relaxed its atoms and its period. A real interface has many local structures, and this is only one.", "method": "Plane-wave PAW DFT in our DFT code, with waves that fade out about a cutoff of 510 eV and end at 561, the one k-point (¼, ¼, ¼) and 0.01 eV of Gaussian smearing. The meta-GGA r²SCAN and the screened hybrid HSE06 each relaxed all the atoms, at a fixed lattice. The learned potential PET-MAD, which knows no charge, relaxed 54 starts near this site and proposed 13 forms. Rough neutral single points, and then the relaxed states' orbitals, suggested which charges could be stable with the Fermi level between about -1.6 and 4.7 eV on HSE06's scale below. No charge past ±4 was tried, nor past ±2 in a cell that differs from the clean one only by an O atom or an added H. r²SCAN relaxed the likeliest forms, and some that were built by rule, with the charge +4, +3, +2, +1, 0 or −1. In each charge that it held, it also relaxed any new form among the lowest two that another learned potential found from those forms and 32 or more distortions. That search had two rounds, whose starts and forms are counted together, repeats included. The second had more and other distortions, and handed up to twice as many forms to r²SCAN. HSE06 relaxed the lowest of them and further starts, with the charge +1, 0 or −1. Each charge's lowest state was then solved again, in every functional, with a free spin and a search for lower electronic states. A charge counts only if it stays at the defect. Its periodic images are removed by this study's own solution of Komsa and Pasquarello's model, with a Gaussian charge and a fitted dipole between layers of calculated permittivity, lined up at the far atoms. As a check, HSE06 relaxed each state again in a cell of twice the area, without that search. A layer's band edges are calculated apart, in the same functional on a k-mesh, and lined up by the potential at its inner atoms. They are the bulk material's, and lack a thin layer's confinement, though a monolayer's are those of the lone sheet. A crystal's have r²SCAN's shift from spin–orbit coupling, which nothing else has, and a glass's lie in the tails of its bands. No energy has vibrations or temperature.", "known_errors": "Against 10 measured levels of dangling bonds at Si and SiC under SiO₂, HSE06 was 0.58 eV off on average (28% of the gap). That failed our check, as it did no better between like cases than predicting no change. On Si its +1/0 levels were on average 0.31 eV too low (28%), and its 0/−1 levels 0.13 eV too high (12%). On SiC those of a C adatom over a second-layer C, which may not be the measured centre, were 2.01 eV too high (62%). On the hollow site, which was tried afterwards, its +1/0 level was 0.43 eV too low (13%), and its 0/−1 level 0.92 eV too high (28%). Against 46 measured levels of main-group defects in bulk crystals, placed in the middle of such stacks' channels, HSE06 gave a value for 43, and was 0.13 eV off on average (7% of the gap). That missed our marks, but beat predicting no change between like cases. Against 24 measured levels of transition metals placed likewise, HSE06 was 0.18 eV off on average (13% of the gap). That passed our check. Against 9 measured levels in insulators, which are less surely assigned, HSE06 gave a value for 7, and was 0.54 eV off on average (8% of the insulator's calculated gap), mostly too low. That missed our marks, but beat predicting no change between like cases. Against 36 measured valence offsets at insulators, HSE06 was 0.73 eV off on average (36% of their size), mostly too low. That missed our marks, but beat predicting no change between like cases. HSE06's isotropic hyperfine couplings were a median of 22% from 9 measured ones. That missed our marks, but beat predicting no change between like cases. This stack's HSE06 barrier for holes from 4H-SiC into amorphous SiO₂, at its (0001) face, is 0.64 eV (23%) under the median of 4 laboratories' measurements, which span 1.1 eV. This stack's HSE06 barrier for electrons from the valence edge of 4H-SiC into amorphous SiO₂, at its (0001) face, is 0.72 eV (12%) under one laboratory's measurement. A 4×4 k-mesh moved r²SCAN's formation energies of seven defects by up to 0.03 eV (about 1%) in a stack on Si that is 12 Å wide, and a Si vacancy's by 0.18 eV (about 5%) in one of 11 Å. The search for forms had one round unless the method says two, and it can miss a lower one, above all in a glass. After one round, a harder search put some charge over 0.1 eV lower in r²SCAN in 18 of 70 random defects, by 0.55 eV on average (19% of those formation energies) and up to 1.3. After two, a third round did so in 8 of 50 others, by 0.47 eV on average (23% of those formation energies) and up to 1.0. A state with fewer than two unpaired electrons had our DFT code's light search for lower electronic states, and its standard one lowered none of 180 such states. In 139 defects, VASP's r²SCAN levels on the same structures differed by 0.02 eV on average (0.8% of the first layer's HSE06 gap).", "notes": ["At a level outside the gap of 4H-SiC, one of the two charges would in time give its carrier to those bands. It stays at the defect here, since this thin cell's gap is wider or its own atoms hold it."], "conventions": "Edges, levels and orbitals count from each functional's own valence edge of 4H-SiC, where that layer comes nearest to the defect. A formation energy has the Fermi level there, and exchanges atoms with black P and Si. A solid element has its r²SCAN structure, a dense k-mesh, and no spin unless it's Cr, Mn, Fe, Co or Ni. Atoms keep their numbers in the clean stack. The near atoms' places count from the defect's centre, with z across the layers. Each is at its periodic image nearest that, so a bond may cross the cell's edge. An IAO charge is an atom's charge in our DFT code's intrinsic atomic orbitals. A distortion includes any shift of whole layers against each other, which so small a cell can exaggerate.", "the_site_in_the_clean_stack_in_HSE06": {"atoms": [{"atom": "Si28", "bonds_angstrom": ["C 1.874", "C 1.875", "C 1.882", "C 1.907"], "bond_angles_degrees": [106.0, 107.9, 110.0, 110.2, 110.8, 112.0], "iao_charge": 1.06}]}, "band_edges_eV": {"HSE06": {"4H-SiC": {"valence": 0.0, "conduction": 3.13}, "amorphous SiO₂": {"valence": -2.37, "conduction": 5.11}}, "HISS": {"4H-SiC": {"valence": 0.0, "conduction": 3.67}, "amorphous SiO₂": {"valence": -2.68, "conduction": 5.86}}, "TASK": {"4H-SiC": {"valence": 0.0, "conduction": 2.96}, "amorphous SiO₂": {"valence": -2.13, "conduction": 6.37}}, "r²SCAN": {"4H-SiC": {"valence": 0.0, "conduction": 2.6}, "amorphous SiO₂": {"valence": -1.93, "conduction": 4.43}}, "G₀W₀ from HSE06, in the bulk crystal, on HSE06's scale, with no like correction to the defect's levels": {"known_error": "G₀W₀'s edges aren't shown to be better than the hybrids'. It has no vertex terms or vibrations, its gap of Si is 1.41 eV, or 26% over the 1.12 measured at room temperature, and a start from r²SCAN made seven crystals' gaps 6 to 15% narrower.", "4H-SiC": {"valence": -0.68, "conduction": 3.01}}}, "lowest held charges as the Fermi level rises through the gap of 4H-SiC": {"HSE06": ["+1"], "HISS": ["+1"], "TASK": ["+1"], "r²SCAN": ["+1"]}, "charge_transition_levels": [{"charges": "+1/−1", "eV": {"HSE06": 3.93, "HISS": 4.38, "TASK": 3.86}, "against 4H-SiC": {"over the conduction edge": ["HSE06", "HISS", "TASK"]}, "in_HSE06": {"both_charges_can_be_the_lowest": true, "mass_weighted_distortion_angstrom_root_u": 4.3, "note": "The two charges differ in their bonds, so the distortion and any relaxation energy include that rebonding, which may have a barrier.", "from the edges of 4H-SiC, eV": {"over_valence": 3.93, "under_conduction": -0.8}, "from the edges of amorphous SiO₂, eV": {"over_valence": 6.3, "under_conduction": 1.17}, "eV in a cell of twice the area": 3.94}}], "charge_states": [{"charge": "+1", "formation_energy_eV": {"HSE06": -0.83, "HISS": -1.1, "r²SCAN": -0.36}, "in_HSE06": {"net_spin_moment_mu_B": 0, "atoms": [{"atom": "P283", "bonds_angstrom": {"C15": 1.807, "C10": 1.807, "C43": 1.809, "C14": 1.861}, "bond_angles_degrees": [105.7, 108.1, 109.8, 110.6, 111.1, 111.6], "iao_charge": 1.26}], "new_bonds_angstrom": {"C10–P283": 1.81, "C14–P283": 1.86, "C15–P283": 1.81, "C43–P283": 1.81}, "largest_move_of_a_host_atom_angstrom": {"within 5 Å": 0.07, "beyond": 0.06}, "included_correction_for_periodic_images_eV": 0.1, "near_atoms_angstrom": {"P283": [0.0, 0.0, 0.0], "C15": [0.41, 1.64, -0.63], "C10": [-1.63, -0.45, -0.63], "C43": [0.03, -0.01, 1.81], "C14": [1.3, -1.22, -0.53], "O271": [1.48, -1.17, -1.94], "Si57": [-1.27, 1.26, 2.48], "Si30": [2.15, 2.17, 0.04], "Si23": [-2.11, -2.21, -0.05], "Si204": [0.27, 1.72, -2.52], "Si26": [-2.98, 0.77, -0.01], "Si56": [-0.42, -1.75, 2.5], "Si196": [-1.71, -0.43, -2.53], "O262": [-0.35, 0.29, -3.07], "Si59": [1.75, 0.48, 2.53], "Si18": [3.03, -0.73, 0.1], "Si29": [-0.83, 3.0, -0.07]}}, "change of HSE06's formation energy in a cell of twice the area, eV": -0.01, "higher_forms_without_the_electronic_search": {"r²SCAN": [{"eV_higher": 1.88, "net_spin_moment_mu_B": 0, "new_bonds_angstrom": {"C10–P283": 1.77, "C14–Si214": 1.92, "C15–P283": 1.77, "C43–P283": 1.81, "O271–P283": 1.58}, "broken_bonds_angstrom": {"Si214–O271": 2.8}}]}}, {"charge": "−1", "formation_energy_eV": {"HSE06": 7.03, "HISS": 7.67}, "in_HSE06": {"net_spin_moment_mu_B": 0, "atoms": [{"atom": "P283", "bonds_angstrom": {"C10": 1.849, "C15": 1.849, "C43": 1.862}, "bond_angles_degrees": [106.5, 109.5, 110.4], "iao_charge": 0.62}], "new_bonds_angstrom": {"C10–P283": 1.85, "C14–Si214": 1.85, "C15–P283": 1.85, "C43–P283": 1.86}, "largest_move_of_a_host_atom_angstrom": {"within 5 Å": 0.75, "beyond": 0.18}, "localised_orbitals": [{"eV": 2.13, "spin": "both", "filling": 1.0, "share_on_the_near_atoms": 0.75, "largest_shares": {"P283": 0.23, "C14": 0.23, "O271": 0.07, "Si214": 0.06}}], "included_correction_for_periodic_images_eV": 0.13, "near_atoms_angstrom": {"P283": [-0.02, 0.02, 0.03], "C15": [0.37, 1.71, -0.61], "C10": [-1.7, -0.41, -0.61], "C43": [-0.04, 0.05, 1.9], "O271": [1.2, -1.03, -2.08], "C14": [1.79, -1.7, -0.94], "Si30": [2.13, 2.12, 0.03], "Si23": [-2.06, -2.19, -0.06], "Si204": [0.26, 1.72, -2.48], "Si56": [-0.4, -1.72, 2.47], "Si196": [-1.71, -0.43, -2.5], "Si59": [1.72, 0.46, 2.5], "Si57": [-1.29, 1.27, 2.5], "Si26": [-2.99, 0.78, 0.0], "Si29": [-0.83, 3.02, -0.06], "Si18": [3.08, -0.84, 0.0], "O262": [-0.47, 0.4, -3.14]}}, "change of HSE06's formation energy in a cell of twice the area, eV": 0.02}], "to_add_to_HSE06's_formation_energies_eV": {"with Si from 4H-SiC that is in equilibrium with the element C": -0.55}, "charges_tried_and_not_held": {"HSE06": {"0": "an electron lay in the stack's own empty states, wholly or in part"}, "r²SCAN": {"+4": "a hole lay in the stack's own filled states, wholly or in part", "+3": "a hole lay in the stack's own filled states, wholly or in part", "+2": "a hole lay in the stack's own filled states, wholly or in part", "0": "an electron lay in the stack's own empty states, wholly or in part", "−1": "an electron lay in the stack's own empty states, wholly or in part"}}, "agreement_of_the_functionals": {"formation_energies_of_one_sign": "2 of 2"}, "run_times": ["r²SCAN relaxation in our DFT code (282 atoms): 48 s on 16 vCPUs (AMD EPYC).", "search of the defect's forms with the learned potential PET-MAD, 2 runs (282 atoms): 355 to 903 s each on 16 vCPUs (AMD EPYC).", "r²SCAN single point with a search for lower states in our DFT code (282 atoms): 100 s on 16 vCPUs (AMD EPYC).", "r²SCAN rough single points on the proposed forms in our DFT code, 3 runs (282 atoms): 52 to 110 s each on 16 vCPUs (AMD EPYC 9755).", "r²SCAN relaxation in our DFT code, 13 runs (282 atoms): 10 to 35 s each on one H100.", "relaxations with a learned potential, and not DFT, 2 runs (282 atoms): 7 to 15 s each on one shared H100.", "r²SCAN single point with a search for lower states in our DFT code (282 atoms): 12 s on one H100.", "HSE06 relaxation in our DFT code (282 atoms): 221 s on 16 vCPUs (AMD EPYC).", "HSE06 single point with a search for lower states in our DFT code (282 atoms): 29 s on one H200.", "HSE06 relaxation in our DFT code, 7 runs (282 to 564 atoms): 14 to 34 s each on one H100.", "HSE06 single point with a search for lower states in our DFT code, 2 runs (282 atoms): 33 s each on one H100.", "HISS single point with a search for lower states in our DFT code, 2 runs (282 atoms): 46 to 56 s each on one H100.", "HISS single point with a search for lower states in our DFT code (282 atoms): 53 s on one H200.", "TASK single point with a search for lower states in our DFT code, 2 runs (282 atoms): 12 to 13 s each on one H100.", "TASK single point with a search for lower states in our DFT code (282 atoms): 84 s on 16 vCPUs (AMD EPYC).", "HSE06 relaxation in our DFT code (564 atoms): 32 s on one H200."]}